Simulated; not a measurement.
{"formula": "CsLiTiS3", "space_group": "Cmcm", "property": "Bader charges", "method": {"name": "r²SCAN, with Bader's analysis of the density", "program": "our DFT code", "known_error": "In our tests on over 100 crystals, our DFT code's and VASP's mean charges of an element differed by 0.01 e in the median, and by about 0.3 e at most, in perchlorates, where our DFT code's match a calculation with all the electrons."}, "notes": ["Sites are numbered by element in the order of the structure's list, and are given only where an element's atoms differ by 0.05 e or more.", "A Bader charge is not an oxidation state: in a salt it's usually smaller, and in an alloy it also counts how the atoms share the space.", "Our own script averages the atoms' charges, and gives any maximum of the density on a bond between two like atoms of a non-metal or metalloid to those atoms.", "The remaining notes are on the crystal's structure and ground state.", "The gap in r²SCAN is typically 20 to 30% too narrow, by our tests."], "structure": {"cell": {"a": 6.943, "b": 12.391, "c": 6.725}, "sites": [["Cs", "4c", 0, 0.2374, 0.25], ["Li", "4c", 0, 0.9315, 0.25], ["Ti", "4c", 0, 0.5537, 0.25], ["S", "4c", 0, 0.73, 0.25], ["S", "8e", 0.2666, 0, 0]], "relaxed_in": "r²SCAN", "starting_structure": "a calculated one, made by putting other elements into a structure from the Materials Project or the Crystallography Open Database and relaxing it with the learned potential PET-OMat"}, "values": {"mean_charges_e": {"Cs": 0.81, "Li": 0.9, "Ti": 1.84, "S": -1.18}, "charges_of_unlike_sites_e": {"S1": -1.11, "S2": -1.22}, "mean_basin_volumes_Å3": {"Cs": 34.7, "Li": 3.9, "Ti": 9.7, "S": 32.1}}, "ground_state": {"method": "r²SCAN", "program": "our DFT code", "energy_above_hull_meV_per_atom": 17, "magnetic_order": "none"}, "run_times": {"this_property": ["Our DFT code, r²SCAN single point with Bader charges (12 atoms, 128 k-points): 15 s on 4 vCPUs (Intel Xeon)."]}}